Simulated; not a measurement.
{"formula": "SnSbF5", "space_group": "Cc", "property": "dielectric response", "method": {"name": "r²SCAN perturbation theory, at 0 K", "program": "dft", "known_error": "In our tests against measurements, in r²SCAN, electronic permittivities of main-group and closed-shell compounds were typically 4% too high (65 crystals), and static ones from 20 to 40 were 16% off (20, mostly measured at room temperature)."}, "notes": ["The indices and the reflectance, at normal incidence, hold well below the gap and above the vibrations, and the polarisability is by Clausius and Mossotti's relation. A single permittivity is a mean over directions, and the single index and the reflectance follow from the mean electronic permittivity. The principal indices are listed lowest first, and the birefringence is their spread.", "Tensors have x along a and y in the plane of a and b, and a Born tensor is that of the atom at its site's listed position, with a row for each direction of the field. An element's sites are numbered in the structure's order.", "The listed frequencies are harmonic, at Γ and transverse, with each degenerate set given once. Stability away from Γ wasn't calculated.", "The static permittivity is for a cell that keeps its shape, so it leaves out any part from a piezoelectric strain.", "The values leave out spin–orbit coupling.", "The remaining notes are on the crystal's structure and ground state.", "The gap of a halide in r²SCAN is typically 25 to 35% too narrow, by our tests."], "caution": "Some of these results are doubtful; see the notes after them.", "values": {"static_permittivity": 23.9, "electronic_permittivity": 3.05, "ionic_permittivity": 20.9, "refractive_index": 1.75, "principal_refractive_indices": [1.669, 1.776, 1.793], "birefringence": 0.124, "reflectance_below_the_gap": 0.074, "electronic_polarisability_Å3_per_formula_unit": 11.5, "static_permittivity_tensor": [[35.7, 0, 21.2], [0, 11.8, 0], [21.2, 0, 24.3]], "electronic_permittivity_tensor": [[2.96, 0, 0.21], [0, 3.15, 0], [0.21, 0, 3.04]], "born_charges_e": [{"site": "Sn", "mean": 3.07, "tensor": [[3.4, -0.16, 0.63], [-0.06, 2.89, -0.14], [0.52, -0.03, 2.91]]}, {"site": "Sb", "mean": 4.08, "tensor": [[3.8, 0.61, 0.79], [0.04, 4.3, -0.05], [0.91, -0.27, 4.14]]}, {"site": "F1", "mean": -1.51, "tensor": [[-0.83, -0.15, 0.15], [0.04, -2.59, 0.83], [0.09, 1.09, -1.1]]}, {"site": "F2", "mean": -1.53, "tensor": [[-0.6, 0.3, 0.24], [0.31, -2.22, -1.27], [0.28, -1.29, -1.78]]}, {"site": "F3", "mean": -1.1, "tensor": [[-1.06, 0.06, 0.4], [0.27, -0.8, -0.35], [0.43, -0.19, -1.43]]}, {"site": "F4", "mean": -1.5, "tensor": [[-2.55, 0.02, -0.83], [-0.13, -0.94, -0.02], [-1.03, -0.03, -1.01]]}, {"site": "F5", "mean": -1.51, "tensor": [[-2.16, -0.02, -1.38], [0.22, -0.64, 0.41], [-1.19, 0.13, -1.73]]}], "infrared_active_frequencies_cm-1": [24, 44, 60, 61, 72, 83, 89, 98, 101, 112, 121, 125, 130, 137, 143, 152, 180, 188, 192, 193, 213, 215, 223, 228, 240, 243, 250, 274, 282, 305, 310, 327, 355, 360, 400, 443, 445, 580, 611], "permittivity_that_each_adds": [0.14, 0.45, 0.02, 1.76, 0.16, 7.81, 1.97, 0.05, 0.0, 0.17, 3.1, 0.04, 0.03, 0.07, 0.2, 0.01, 0.41, 0.01, 0.58, 0.79, 0.5, 0.33, 0.02, 0.89, 0.0, 0.04, 0.22, 0.09, 0.0, 0.26, 0.16, 0.21, 0.0, 0.02, 0.13, 0.1, 0.02, 0.09, 0.0], "other_optical_frequencies_cm-1": [], "highest_polar_longitudinal_frequency_cm-1": 615}, "structure": {"cell": {"a": 7.699, "b": 6.917, "c": 9.104, "beta": 101.02}, "sites": [["Sn", "4a", 0, 0.0091, 0], ["Sb", "4a", -0.0103, 0.5242, 0.7882], ["F", "4a", 0.0809, 0.2272, 0.8633], ["F", "4a", -0.0393, 0.2125, 0.1642], ["F", "4a", 0.1152, 0.4486, 0.6352], ["F", "4a", 0.2395, 0.6439, 0.8765], ["F", "4a", 0.2755, 0.0657, 0.1148]], "relaxed_in": "r²SCAN", "starting_structure": "a calculated one from the Alexandria database"}, "ground_state": {"method": "r²SCAN", "program": "dft", "energy_above_hull_meV_per_atom": 33, "magnetic_order": "none"}, "notes_on_the_results": {"notes": ["Of the 20.9 that the ions add to the mean permittivity, 7.81 comes from the vibration at 83 cm⁻¹ (kinetic energy 54% Sn and 40% F), 3.10 from that at 121 cm⁻¹ (70% F and 29% Sn) and 1.97 from that at 89 cm⁻¹ (90% F). The lowest vibration that adds 0.1 or more is at 24 cm⁻¹ (61% F and 38% Sn), and adds 0.14. The polar vibrations' mean frequency, weighted by what each adds and taken over inverse squares, is 88 cm⁻¹.", "The lowest optical vibration's kinetic energy is 61% F and 38% Sn, and the highest one's 86% F and 14% Sb.", "The lowest vibration at Γ, at 24 cm⁻¹, is too near zero to tell whether the crystal would distort.", "The remaining notes are on the crystal's structure and ground state.", "The crystal's relaxation moved far from the starting structure.", "The crystal lies 33 meV per atom above another structure of this formula, one built by analogy with a form of BaSbF₅, in space group Pbcm."]}, "run_times": {"this_property": ["r²SCAN DFPT Γ-point phonons, permittivity and Born charges with their ground state (14 atoms, 48 k-points, further k-points of its own for the field's response): 34 s on 16 vCPUs (Intel Xeon)."]}}